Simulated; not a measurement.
{"formula": "Y2Au5Zn5", "space_group": "Pmmm", "property": "Mössbauer parameters", "of": {"nucleus": "197Au"}, "method": {"name": "r²SCAN", "program": "dft", "known_error": "Those of linear gold(I) were 11 to 38% too small, and those of square-planar gold(III) up to 1.9 mm/s off, most of all where the measured one is near zero."}, "notes": ["Spin–orbit coupling is left out, which can move the gradients at and beside Au. In our tests it moved some heavy elements' by next to nothing, and Bi's in Bi₂Se₃ by over half.", "The line was fitted to shifts from −1.47 to +2.45 mm/s, so one outside that range may be further off."], "caution": "Some of these results are doubtful; see the notes after them.", "values": {"sites": {"Au1": {"isomer_shift_mm_per_s": null, "quadrupole_splitting_mm_per_s": 1.98, "Vzz_1e21_V_per_m2": 17.6, "asymmetry": 0.61, "Vzz_axis": "along b"}, "Au2": {"isomer_shift_mm_per_s": null, "quadrupole_splitting_mm_per_s": -1.24, "Vzz_1e21_V_per_m2": -11.2, "asymmetry": 0.51, "Vzz_axis": "along a"}, "Au3": {"isomer_shift_mm_per_s": null, "quadrupole_splitting_mm_per_s": -0.85, "Vzz_1e21_V_per_m2": -7.95, "asymmetry": 0.12, "Vzz_axis": "along a"}}}, "structure": {"cell": {"a": 4.475, "b": 5.232, "c": 9.35}, "sites": [["Y", "1a", 0, 0, 0], ["Y", "1g", 0, 0.5, 0.5], ["Au", "1d", 0.5, 0, 0.5], ["Au", "2q", 0, 0, 0.32], ["Au", "2r", 0, 0.5, 0.1655], ["Zn", "1f", 0.5, 0.5, 0], ["Zn", "4v", 0.5, 0.2506, 0.2469]], "relaxed_in": "r²SCAN", "starting_structure": "a calculated one from the Alexandria database"}, "ground_state": {"method": "r²SCAN", "program": "dft", "energy_above_hull_meV_per_atom": 24, "magnetic_order": "none"}, "notes_on_the_results": {"notes": ["The parameters are for atoms at rest. Velocities are for the γ ray of 77.3 keV. The splitting has the sign of eQVzz, for the ground level's tabulated quadrupole moment Q of +547 mb (Stone, IAEA, INDC(NDS)-0833, 2021). A site's number counts its element's sites in the structure's order.", "At Au1 the isomer shift comes out as +2.18 mm/s.", "At Au2 the isomer shift comes out as +2.96 mm/s.", "At Au3 the isomer shift comes out as +3.29 mm/s.", "At Au3, a coarser mesh of k-points changes the quadrupole splitting by 0.05 mm/s.", "By Löwdin's projections in the DFT code, Au1's d orbitals hold 9.73 electrons, and dxy + dx²−y² − (dxz + dyz)/2 − dz² is −0.01, with z along the axis of Vzz; Au2's d orbitals hold 9.69 electrons, and dxy + dx²−y² − (dxz + dyz)/2 − dz² is −0.01, with z along the axis of Vzz; Au3's d orbitals hold 9.69 electrons, and dxy + dx²−y² − (dxz + dyz)/2 − dz² is −0.01, with z along the axis of Vzz. These counts move charge from anions to cations, so they compare only between sites with like neighbours, and to about 0.03 electron. A positive imbalance makes Vzz more positive, but uneven p orbitals, which aren't counted, often outweigh it.", "The isomer shift is against a source in Pt, from the density at the nucleus by a straight line that is fitted to the measured shifts of 12 sites. It misses those by nearly a fifth of their range, so the shift isn't given as a value."]}, "run_times": {"this_property": ["r²SCAN single point with electric field gradients (12 atoms, 880 k-points): 42 s on 4 vCPUs (Intel Xeon).", "r²SCAN single point with electric field gradients on a coarser k-mesh as a check (12 atoms, 392 k-points): 97 s on 4 vCPUs (Intel Xeon).", "r²SCAN single point (12 atoms, 392 k-points): 42 s on 4 vCPUs (AMD EPYC).", "Together these used 12 vCPU-minutes."]}}